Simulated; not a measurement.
{"formula": "C6H18I6N2Pb", "space_group": "P2_1/c", "property": "Bader charges", "method": {"name": "r²SCAN+rVV10, with Bader's analysis of the density", "program": "our DFT code", "known_error": "In our tests on over 100 crystals, our DFT code's and VASP's mean charges of an element differed by 0.01 e in the median, and by about 0.3 e at most, in perchlorates, where our DFT code's match a calculation with all the electrons."}, "notes": ["Sites are numbered by element in the order of the structure's list, and are given only where an element's atoms differ by 0.05 e or more.", "A Bader charge is not an oxidation state: in a salt it's usually smaller, and in an alloy it also counts how the atoms share the space.", "Our own script averages the atoms' charges, and gives any maximum of the density on a bond between two like atoms of a non-metal or metalloid to those atoms.", "The values leave out spin–orbit coupling.", "The remaining notes are on the crystal's structure and ground state.", "Without spin–orbit coupling, the gap in r²SCAN+rVV10 of a halide of Tl or Pb is typically about 10% too narrow.", "With spin–orbit coupling a gap in r²SCAN+rVV10 is usually too narrow, so it needn't be nearer the real one than the gap without."], "caution": "The crystal's structure or ground state is in some doubt; see the notes after the results.", "structure": {"cell": {"a": 13.885, "b": 8.977, "c": 8.468, "beta": 98.3}, "sites": [["N", "4e", 0.1883, 0.047, 0.6083], ["H", "4e", 0.1341, 0.5173, 0.0467], ["H", "4e", 0.1757, 0.1574, 0.5776], ["H", "4e", 0.1854, 0.0388, 0.7294], ["H", "4e", 0.2459, 0.7289, 0.0508], ["H", "4e", 0.2862, 0.0206, 0.4446], ["H", "4e", 0.3019, 0.6782, 0.2426], ["H", "4e", 0.3394, 0.0756, 0.6385], ["H", "4e", 0.4051, 0.6621, 0.5797], ["H", "4e", 0.4092, 0.6838, 0.9487], ["Pb", "2a", 0, 0, 0], ["C", "4e", 0.286, 0.0013, 0.5719], ["C", "4e", 0.3045, 0.6608, 0.1152], ["C", "4e", 0.3987, 0.7176, 0.0685], ["I", "4e", 0.0451, 0.6977, 0.8176], ["I", "4e", 0.2269, 0.0748, 0.0314], ["I", "4e", 0.472, 0.1355, 0.2815]], "relaxed_in": "r²SCAN+rVV10", "starting_structure": "a measured one from the Crystallography Open Database"}, "values": {"mean_charges_e": {"N": -1.12, "H": 0.19, "Pb": 1.01, "C": 0.04, "I": -0.41}, "charges_of_unlike_sites_e": {"H1": 0.46, "H2": 0.46, "H3": 0.46, "H4": 0.04, "H5": 0.07, "H6": 0.03, "H7": 0.08, "H8": 0.08, "H9": 0.07, "C1": 0.28, "C2": 0.03, "C3": -0.18, "I1": -0.6, "I2": -0.62, "I3": -0.02}, "mean_basin_volumes_Å3": {"N": 13.2, "H": 5.6, "Pb": 26.6, "C": 8.8, "I": 51.5}}, "ground_state": {"method": "r²SCAN+rVV10", "program": "our DFT code", "energy_above_hull_meV_per_atom": 65, "magnetic_order": "none"}, "notes_on_the_results": {"notes": ["The remaining notes are on the crystal's structure and ground state.", "The ground state's band edges weren't searched for again with spin–orbit coupling, so its gap with that may be too wide."]}, "run_times": {"this_property": ["Our DFT code, r²SCAN+rVV10 single point with Bader charges (66 atoms, 48 k-points): 52 s on 16 vCPUs (AMD EPYC)."]}}